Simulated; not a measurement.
{"what": "the Hf 4f and O 1s XPS lines at a defect", "defect": "a vacancy of O", "place": "2.0 Å into the amorphous HfO₂ from interface 2, amorphous InGa₃Zn₂O₈ over amorphous HfO₂", "stack": "amorphous HfO₂ on amorphous InGa₃Zn₂O₈", "series": ["XPS lines: the O vacancy in a stack of amorphous HfO₂ on amorphous InGa₃Zn₂O₈, by its depth at interface 2, amorphous InGa₃Zn₂O₈ over amorphous HfO₂"], "model": "The clean cell has 260 atoms and is 11.0 × 11.0 Å in the plane. It repeats 14 Å of amorphous InGa₃Zn₂O₈ and 12 Å of amorphous HfO₂, with no vacuum. The periodic stack has 14 Å of amorphous InGa₃Zn₂O₈ and 12 Å of amorphous HfO₂, with two abrupt interfaces and no hydrogen. Both glasses were melted and quenched together, with walls to keep their cations from mixing, on the learned potential NEP89, and then annealed on the learned potential PET-MAD, while a restraint kept the layers from polarising along the normal. This one was chosen from 8 that r²SCAN relaxed, by their energies, gaps, built-in fields and odd coordinations. It was quenched as InGaZnO₄, and Ga then replaced half of the In, evenly in depth and on the sites with fewer neighbours. r²SCAN aged it by keeping whichever of 601 local disturbances lowered it, and relaxed its atoms and its period at a fixed area. The glass rearranged on that replacement, with atoms moving by up to 2.3 Å, so a site may have other neighbours than in the InGaZnO₄ stack. It is one model of many possible local structures.", "method": "XPS binding energies by ΔSCF in VASP 6.6.1, with plane waves to 420 eV and PAW potentials, in the screened hybrid HSE06, the meta-GGA r²SCAN and the GGA PBEsol, each self-consistent. A binding energy is the total energy with one core electron taken from one atom, less the ground state's, with the atoms held. The valence electrons relax about the hole. The hole is spherical and has no spin, and the other core electrons are frozen, so there are no multiplets, spin–orbit splittings, satellites or widths. The structures were relaxed beforehand in our DFT code's HSE06. The runs have the one k-point (¼, ¼, ¼). The electron leaves the cell, and the hole's periodic images are removed by this study's own solution of Komsa and Pasquarello's model, with the layers' calculated optical permittivities. That leaves a lone hole at its nearest interface, with the thick layer on each side going on for ever, and with any layer of under 8.5 Å between them as it is. No layer has free carriers. The defect has the lowest form that a search found near its site, from starts that were built by rule or proposed by learned potentials. It's named as it was built, and its bonds show what it became. Only a few of the added and near atoms have a hole. Most near ones were picked for a bond to an added atom or for the largest change of their potential in our DFT code, so they aren't typical. Each charge has the spin that a search for lower electronic states found in our DFT code, and keeps it with the hole. Of the charges that stayed at the defect, those given are up to three that HSE06 has lowest as the Fermi level crosses the upper half of the gap of amorphous InGa₃Zn₂O₈, with the one at its top, and the neutral one of a bare O vacancy. None under −4 was tried, and those over +4 only for some impurities and added protons. The defect's own images are removed by that model too, with static permittivities, and its cell is lined up with the clean stack at the far atoms. The PAW files are Ga_d, Hf_sv_GW, In_d, O and Zn. VASP's warning from BRMIX comes once, as a charged cell's run starts from neutral atoms' densities, and is harmless there. Where mixing didn't settle, a run went on by direct minimisation, and any error from FEXCP is that first try's.", "known_errors": "Against measurements, this study's HSE06 values (r²SCAN's at metals) were off on average by 0.32 eV (28.4%) in 55 shifts of atoms at interfaces or defects (with the right sign in 50 of the 51 of 0.3 eV or more), 0.33 eV (12.1%) in 16 shifts between layers (with the right sign in 16 of the 16 of 0.3 eV or more) and 0.42 eV (42% of a typical shift of 1 eV) in 38 lines counted from another element's or from a metal's Fermi level. Our marks are 25% with nine right signs in ten for each of the first two groups, and 0.5 eV for the third. By those, the first misses. Without GeO₂'s values, whose miss led us to change Ge's PAW file, the first group was 0.29 eV (26.6%) off, and the first misses. 49 more measured values have no calculated one. A measured peak's assignment to a bonding is itself often inferred, and some were measured on another shell, as Ga's and Ge's 3d. Of the shifts in the first two groups, O's 12 were 0.50 eV (32.1%) off. As a test of the frozen core, HSE06's shifts between gas molecules were set against all-electron ΔSCF in PySCF: Hf 4f was, on average over 3 shifts, 0.29 eV (21%) too large; O 1s was, on average over 15 shifts, 0.02 eV (1%) off. In r²SCAN, a cell of twice the area moved six shifts in three clean stacks by up to 0.04 eV (4% of a shift of 1 eV), and a 4 × 4 mesh of k-points by up to 0.01. A shift between two layers includes this model's interface dipole. Its error can only be judged from the band offsets, which have the functional's own error too. Over this study's defects the size checks average 0.02, 0.03 and 0.07 eV at charges 0, ±1 and ±2 (about 9, 3 and 6% of the initial-state changes), though far-reaching forms have none. At ±3 and ±4, where few have one, the correction for the defect's images averages 0.4 eV (25%). No higher charge has one, so those are the least sure. ", "notes": ["In a cell of twice the area, charge 0 didn't stay at the defect or gave no result, so it may be bound only by the small cell.", "No value is given where the ground state's electrons don't lie as in the state that was relaxed. That is so in PBEsol for Hf152 in charge 0, O231 in charge 0, O192 in charge 0 and O224 in charge 0."], "conventions": "A shift is positive where the binding energy is higher, and counts from a layer's mean line in the clean stack: Hf 4f and O 1s from that of the amorphous HfO₂ and O 1s from that of the amorphous InGa₃Zn₂O₈. A mean line is that of the layer's regular inner atoms, with their mean initial state and the mean screening of up to three of them. A shift's initial-state part is that of the core's Kohn–Sham level in the ground state, and its final-state part is the rest, which comes from how the hole is screened. Where both layers have an element, each atom's shift counts from the layer in which it lies. No shift between the two layers is given, since this model's interface dipole is probably far from a real stack's. Each binding energy is calculated as a difference from the same line in a gas, and put on an absolute scale by the measured O 1s at 539.9 eV in H₂O (as given in Huang, J. Chem. Theory Comput., 20, 7990, 2024). A shift uses no measured value. The valence edge of amorphous InGa₃Zn₂O₈ is its bulk's, at the layer's middle in the clean stack, in each functional's own bands, and a crystal's includes spin–orbit coupling. Its distance from this cell's last filled level is our DFT code's, with r²SCAN's for PBEsol. A measurement from the Fermi level is higher by that level's height over the edge. An IAO charge is an atom's charge in our DFT code's intrinsic atomic orbitals, in HSE06, without the hole. Atoms keep their numbers in the clean stack. A depth counts from the plane that divides two layers, which an interface's own atoms can lie on either side of. Interface 1 is amorphous InGa₃Zn₂O₈ under amorphous HfO₂. Interface 2 is amorphous InGa₃Zn₂O₈ over amorphous HfO₂. Added atoms follow the last. A change is an atom's binding energy with the defect, less its own in the clean stack. Places in Å count from the defect's centre, with z across the layers. A size check is what a cell of twice the area, relaxed again, would add to a line's initial-state part, going by the potential at that atom in our DFT code's HSE06. The values don't include it.", "mean_lines_of_the_clean_stack": [{"line": "O 1s", "layer": "amorphous InGa₃Zn₂O₈", "inner_atoms": 45, "of_which_a_hole_counts_in_the_mean": 3, "shift_eV": "the zero", "O 1s binding energy from the valence edge of amorphous InGa₃Zn₂O₈, eV": {"HSE06": 528.02, "r²SCAN": 528.84, "PBEsol": 529.15}, "standard_deviation_of_their_initial_state_shifts_in_PBEsol_eV": 0.37, "slope_of_the_layer's_initial_state_shifts_along_z_in_PBEsol_eV_per_nm": 0.4, "part of the line that is screening by the other layers, in the continuum model, eV": -0.01}, {"line": "Hf 4f", "layer": "amorphous HfO₂", "inner_atoms": 20, "of_which_a_hole_counts_in_the_mean": 3, "shift_eV": "the zero", "Hf 4f binding energy on a scale that puts the mean O 1s line of the amorphous HfO₂ at 531 eV, less that of gaseous HfF₄ from the vacuum, eV": {"HSE06": -7.89, "r²SCAN": -7.83, "PBEsol": -7.97}, "standard_deviation_of_their_initial_state_shifts_in_PBEsol_eV": 0.17, "slope_of_the_layer's_initial_state_shifts_along_z_in_PBEsol_eV_per_nm": 0.06, "part of the line that is screening by the other layers, in the continuum model, eV": 0.01}, {"line": "O 1s", "layer": "amorphous HfO₂", "inner_atoms": 43, "of_which_a_hole_counts_in_the_mean": 3, "shift_eV": "the zero", "standard_deviation_of_their_initial_state_shifts_in_PBEsol_eV": 0.21, "slope_of_the_layer's_initial_state_shifts_along_z_in_PBEsol_eV_per_nm": 0.06, "part of the line that is screening by the other layers, in the continuum model, eV": 0.01}], "the_same_atoms_in_the_clean_stack": [{"atom": "Hf152", "place": "0.6 Å into the amorphous HfO₂ from interface 2", "bonds_angstrom": {"O67": 1.98, "O111": 2.014, "O233": 2.059, "O224": 2.12, "O107": 2.134, "O192": 2.147}, "iao_charge": 1.52, "Hf 4f shift, eV": {"HSE06": -0.19, "r²SCAN": -0.2, "PBEsol": -0.23}, "parts_of_PBEsol's_shift_eV": {"initial_state": -0.26, "final_state": 0.03}}, {"atom": "O231", "place": "2.4 Å into the amorphous InGa₃Zn₂O₈ from interface 2", "bonds_angstrom": {"Zn44": 2.026, "In24": 2.151, "Ga13": 2.17, "In32": 2.228}, "iao_charge": -0.94, "O 1s shift, eV": {"HSE06": -0.75, "r²SCAN": -0.73, "PBEsol": -0.67}, "parts_of_PBEsol's_shift_eV": {"initial_state": -0.32, "final_state": -0.35}}, {"atom": "O192", "place": "0.5 Å into the amorphous HfO₂ from interface 2", "bonds_angstrom": {"Hf152": 2.147, "Hf151": 2.172, "Hf155": 2.198, "In32": 2.338}, "iao_charge": -0.81, "O 1s shift, eV": {"HSE06": 0.69, "r²SCAN": 0.64, "PBEsol": 0.56}, "parts_of_PBEsol's_shift_eV": {"initial_state": 0.65, "final_state": -0.09}}, {"atom": "O224", "place": "1.5 Å into the amorphous HfO₂ from interface 2", "bonds_angstrom": {"Ga7": 1.961, "Hf152": 2.12, "Hf157": 2.183, "Hf145": 2.272}, "iao_charge": -0.78, "O 1s shift, eV": {"HSE06": 0.9, "r²SCAN": 0.85, "PBEsol": 0.79}, "parts_of_PBEsol's_shift_eV": {"initial_state": 0.72, "final_state": 0.07}}], "with_the_defect": [{"charge": "+2", "net_spin_moment_mu_B": 0, "Fermi levels at which our DFT code's HSE06 has it lowest of the charges that stayed at the defect, in eV over the valence edge of amorphous InGa₃Zn₂O₈ where that layer comes nearest, in a gap of 2.86 eV": [0.0, 2.86], "place": "2.0 Å into the amorphous HfO₂ from interface 2", "new_bonds_angstrom": {"Hf152–O231": 2.15}, "broken_bonds_angstrom": {"In24–O231": 2.69}, "atoms_with_a_hole": [{"atom": "Hf152", "which": "2.6 Å from the defect's centre", "place": "0.1 Å into the amorphous HfO₂ from interface 2", "bonds_angstrom": {"O67": 2.0, "O233": 2.02, "O107": 2.037, "O192": 2.094, "O231": 2.153, "O224": 2.248}, "iao_charge": 1.53, "Hf 4f shift, eV": {"HSE06": 0.61, "r²SCAN": 0.54, "PBEsol": 0.44}, "parts_of_PBEsol's_shift_eV": {"initial_state": 0.45, "final_state": -0.01}, "change_eV": {"HSE06": 0.8, "r²SCAN": 0.74, "PBEsol": 0.66}, "parts_of_PBEsol's_change_eV": {"initial_state": 0.71, "final_state": -0.05}, "size_check_eV": 0.01}, {"atom": "O231", "which": "4.5 Å from the defect's centre", "place": "1.9 Å into the amorphous InGa₃Zn₂O₈ from interface 2", "bonds_angstrom": {"Zn44": 2.083, "Hf152": 2.153, "In32": 2.204}, "bond_angles_degrees": [97, 102, 109], "iao_charge": -0.92, "O 1s shift, eV": {"HSE06": -0.13, "r²SCAN": -0.16, "PBEsol": -0.16}, "parts_of_PBEsol's_shift_eV": {"initial_state": 0.23, "final_state": -0.39}, "change_eV": {"HSE06": 0.62, "r²SCAN": 0.58, "PBEsol": 0.5}, "parts_of_PBEsol's_change_eV": {"initial_state": 0.54, "final_state": -0.04}, "size_check_eV": 0.03}, {"atom": "O192", "which": "2.5 Å from the defect's centre", "place": "0.5 Å into the amorphous HfO₂ from interface 2", "bonds_angstrom": {"Hf152": 2.094, "Hf151": 2.132, "Hf155": 2.336, "In32": 2.382}, "iao_charge": -0.81, "O 1s shift, eV": {"HSE06": 1.45, "r²SCAN": 1.37, "PBEsol": 1.21}, "parts_of_PBEsol's_shift_eV": {"initial_state": 1.33, "final_state": -0.12}, "change_eV": {"HSE06": 0.76, "r²SCAN": 0.74, "PBEsol": 0.65}, "parts_of_PBEsol's_change_eV": {"initial_state": 0.68, "final_state": -0.03}, "size_check_eV": 0.01}, {"atom": "O224", "which": "2.2 Å from the defect's centre", "place": "1.4 Å into the amorphous HfO₂ from interface 2", "bonds_angstrom": {"Ga7": 1.982, "Hf157": 2.185, "Hf152": 2.248, "Hf145": 2.352}, "iao_charge": -0.81, "O 1s shift, eV": {"HSE06": 1.26, "r²SCAN": 1.18, "PBEsol": 1.06}, "parts_of_PBEsol's_shift_eV": {"initial_state": 1.15, "final_state": -0.09}, "change_eV": {"HSE06": 0.35, "r²SCAN": 0.33, "PBEsol": 0.27}, "parts_of_PBEsol's_change_eV": {"initial_state": 0.43, "final_state": -0.16}, "size_check_eV": 0.02}], "near_atoms_angstrom": {"O200": [-0.87, 1.04, -1.68], "O224": [-0.12, -2.12, 0.57], "Hf151": [-0.67, 2.15, -0.12], "Hf157": [1.35, -1.72, -0.99], "O192": [-1.64, 1.15, 1.49], "O207": [1.39, 1.89, 0.87], "O205": [1.9, 0.05, -1.68], "Hf152": [-1.48, -0.9, 1.89], "O233": [0.35, -0.43, 2.6], "Ga31": [1.42, 1.04, 2.5], "O71": [0.08, -1.52, -2.71], "O86": [2.81, -1.9, 0.38], "Hf154": [0.65, 0.5, -3.35], "O67": [-2.85, -1.82, 0.75], "O184": [-2.22, -2.49, -1.54], "O106": [-2.67, 2.6, -0.48], "Ga7": [0.58, -3.2, 2.08], "O231": [-2.23, -0.4, 3.84]}, "PBEsol's initial-state changes of the near atoms' lines, with no hole, eV": {"O200 1s": 0.61, "O224 1s": 0.43, "Hf151 4f": 0.51, "Hf157 4f": 0.32, "O192 1s": 0.68, "O207 1s": 0.5, "O205 1s": 0.37, "Hf152 4f": 0.71, "O233 1s": 0.08, "Ga31 2p": 0.22, "O71 1s": 0.14, "O86 1s": 0.2, "Hf154 4f": 0.15, "O67 1s": 0.49, "O184 1s": 0.13, "O106 1s": 0.4, "Ga7 2p": 0.41}}, {"charge": "0", "net_spin_moment_mu_B": 0, "Fermi levels at which our DFT code's HSE06 has it lowest of the charges that stayed at the defect, in eV over the valence edge of amorphous InGa₃Zn₂O₈ where that layer comes nearest, in a gap of 2.86 eV": "none", "place": "2.0 Å into the amorphous HfO₂ from interface 2", "atoms_with_a_hole": [{"atom": "Hf152", "which": "2.0 Å from the defect's centre", "place": "0.6 Å into the amorphous HfO₂ from interface 2", "bonds_angstrom": {"O67": 1.994, "O233": 2.064, "O192": 2.07, "O224": 2.099, "O107": 2.152}, "iao_charge": 1.19, "Hf 4f shift, eV": {"HSE06": -1.08, "r²SCAN": -0.94}, "change_eV": {"HSE06": -0.89, "r²SCAN": -0.74}}, {"atom": "O231", "which": "5.0 Å from the defect's centre", "place": "2.4 Å into the amorphous InGa₃Zn₂O₈ from interface 2", "bonds_angstrom": {"Zn44": 2.015, "Ga13": 2.127, "In24": 2.137, "In32": 2.252}, "iao_charge": -0.94, "O 1s shift, eV": {"HSE06": -0.88, "r²SCAN": -0.84}, "change_eV": {"HSE06": -0.13, "r²SCAN": -0.11}}, {"atom": "O192", "which": "2.5 Å from the defect's centre", "place": "0.6 Å into the amorphous HfO₂ from interface 2", "bonds_angstrom": {"Hf152": 2.07, "Hf151": 2.121, "Hf155": 2.204, "In32": 2.451}, "iao_charge": -0.77, "O 1s shift, eV": {"HSE06": 0.65, "r²SCAN": 0.69}, "change_eV": {"HSE06": -0.04, "r²SCAN": 0.05}}, {"atom": "O224", "which": "2.4 Å from the defect's centre", "place": "1.5 Å into the amorphous HfO₂ from interface 2", "bonds_angstrom": {"Ga7": 2.003, "Hf152": 2.099, "Hf157": 2.126, "Hf145": 2.307}, "iao_charge": -0.76, "O 1s shift, eV": {"HSE06": 0.84, "r²SCAN": 0.89}, "change_eV": {"HSE06": -0.06, "r²SCAN": 0.04}}], "near_atoms_angstrom": {"Hf152": [-1.17, -0.82, 1.41], "Hf151": [-0.64, 1.92, -0.24], "Hf157": [1.29, -1.45, -0.9], "O224": [-0.04, -2.34, 0.51], "O200": [-1.03, 1.14, -1.98], "O192": [-1.72, 1.17, 1.42], "O205": [1.86, 0.27, -1.75], "O207": [1.55, 2.08, 0.94], "O233": [0.03, -0.03, 2.9], "O71": [0.07, -1.44, -2.71], "Ga31": [1.42, 1.14, 2.5], "O86": [2.77, -1.84, 0.41], "O67": [-2.85, -1.64, 0.72], "Hf154": [0.61, 0.54, -3.45], "O184": [-2.23, -2.51, -1.54], "O106": [-2.65, 2.54, -0.52], "O100": [0.08, 3.74, -0.74], "O231": [-2.37, -0.47, 4.37]}}], "agreement_of_the_functionals_on_the_changes": {"margin": 0.1, "all methods": {"on_each_atom's_sign": {"agree": 6, "disagree": 0, "too_close_to_tell": 2}, "on_each_pair's_order": {"agree": 24, "disagree": 0, "too_close_to_tell": 4}}, "r²SCAN against HSE06": {"on_each_atom's_sign": {"agree": 6, "disagree": 0, "too_close_to_tell": 2}, "on_each_pair's_order": {"agree": 24, "disagree": 0, "too_close_to_tell": 4}, "mean_difference": 0.0275, "mean_absolute_difference_as_percent_of_the_mean_size": 13.7, "mean_absolute_difference_in_changes_between_atoms_as_percent_of_their_mean_size": 13.6}, "PBEsol against HSE06": {"on_each_atom's_sign": {"agree": 4, "disagree": 0}, "on_each_pair's_order": {"agree": 5, "disagree": 0, "too_close_to_tell": 1}, "mean_difference": -0.112, "mean_absolute_difference_as_percent_of_the_mean_size": 17.8, "mean_absolute_difference_in_changes_between_atoms_as_percent_of_their_mean_size": 12.8}}, "median minutes for one hole on 32 CPUs, with each functional starting from the last one's orbitals": {"PBEsol": 10.1, "r²SCAN": 8.7, "HSE06": 94.2}, "run_times": ["single points of the ground state in VASP, in PBEsol, then r²SCAN, then HSE06, 3 runs (259 to 260 atoms): 6,169 to 9,254 s each on 32 vCPUs (AMD EPYC).", "single points with a core hole in VASP, in PBEsol, then r²SCAN, then HSE06, 21 runs (259 to 260 atoms): 4,704 to 9,858 s each on 32 vCPUs (AMD EPYC, Intel Xeon)."]}